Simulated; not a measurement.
{"material": "Bi₂Te₃ on phosphorene", "family": "stacked monolayers of unlike semiconductors", "design": {"first": "phosphorene", "second": "Bi2Te3"}, "what": "The band offsets of one monolayer on another. The barrier for an electron is the second sheet's conduction edge less the first's, and for a hole the first's valence edge less the second's. Where a sheet's two faces are of different elements, the one named last faces the other sheet. A polar sheet's free structure may be given either way up. No sheet's stability was tested. Structures are Cartesian, in Å.", "method": "The programs are VASP 6.6.1 (our patched build r9) and our DFT code, both without spin polarisation. Each free sheet is relaxed in r²SCAN+rVV10 in VASP, within its structure type, after a rough relaxation in PBEsol. Its band edges against the vacuum are from HSE06 in VASP, plus a shift by spin–orbit coupling. Its r²SCAN edges, which are given for comparison, are also VASP's, without the coupling. For phosphorene, the spin–orbit shift is from r²SCAN in VASP. For Bi₂Te₃, the spin–orbit shift is the difference between HSE06's bands with and without the coupling, in our DFT code. That sheet's bands are then interpolated onto a finer k-mesh, with the help of r²SCAN's bands with the coupling, also from our DFT code. A slightly strained common cell gives the spacing, the binding and the dipole that joining makes, which is added to the offsets. The stack is relaxed in r²SCAN+rVV10 in VASP, with no dipole correction, and then in our DFT code, with a dipole correction, to forces of 0.03 eV/Å. Its binding and dipole are from single points in r²SCAN+rVV10 in our DFT code, with a dipole correction and without spin–orbit coupling. The common cell stands for a twisted or incommensurate stack, on which the spacing and binding depend. The sheets' mixing of states and screening of each other are left out, as are excitons, and an alloy is one ordered cell. The check against measurements used only VASP, with spin–orbit shifts from r²SCAN, so the steps in our DFT code are untested against measurement.", "check_against_measurements": {"summary": "No barrier for electrons was scored against a measurement in this family. Five between dichalcogenides of Mo, W or Pt were missed by 0.07 eV on average (Baranowski 2017, Li 2021, Catanzaro 2023, Zhao 2024, Zhang 2025). The one that was found for another sheet, from MoS₂ into BN, is converted from two measurements for holes that disagree (Xing 2020, Huberich 2026), and the calculation is 1.3 eV under their mean. The barrier for holes failed its check, mostly through doubtful measurements that it missed by up to 2.8 eV, as from WSe₂ into SnS₂ (Zribi 2019). It was 0.4 to 0.5 eV too small into BN from three dichalcogenides (Ulstrup 2019, Sushko 2020, Magorrian 2022), and 0.4 too large from MoSe₂ into PbI₂ (Xiao 2020). From WS₂ into GaS it is 0.97 eV, against 0.58 for stoichiometric GaS and 0.92 for a sulphur-poor film (Lu 2021). The least change below is a guess from those misses. No binding energy was checked.", "properties": {"barrier for electrons": {"bar": "unchecked", "least_change_taken_as_resolved": "0.6 eV"}}, "failed": {"barrier for holes": "an error in a change of 1.12 eV, against a bar of 0.35 and 1.07 for predicting no change, mostly through three doubtful measurements among nine"}}, "caution": "Some of these results are doubtful; see the notes after them.", "first": {"name": "phosphorene", "formula": "P", "structure_type": "puckered, like black phosphorus", "edges_against_the_facing_vacuum_eV": {"r2SCAN": {"valence": -5.189, "conduction": -4.121}, "HSE06": {"valence": -5.442, "conduction": -3.887}, "HSE06_with_spin_orbit_shift": {"valence": -5.441, "conduction": -3.887}}, "edges_in_this_cell's_zone": ["0.09 Å⁻¹ from Γ", "Γ"], "gap_eV": 1.554, "least_direct_gap_eV": 1.555, "vacuum_rise_from_far_to_facing_side_eV": 0.0, "before_relaxing": {"symbols": ["P", "P", "P", "P"], "cell": [[3.2956, 0.0, 0.0], [0.0, 4.5368, 0.0], [0.0, 0.0, 16.0972]], "positions": [[0.0, 0.362944, 9.0972], [1.6478, 1.905456, 9.0972], [1.6478, 2.631344, 7.0], [0.0, -0.362944, 7.0]]}, "relaxed": {"symbols": ["P", "P", "P", "P"], "cell": [[3.280529, 0.0, 0.0], [0.0, 4.582374, 0.0], [0.0, 0.0, 16.082284]], "positions": [[0.0, 0.414175, 9.082284], [1.640265, 1.877012, 9.082284], [1.640265, 2.705361, 7.0], [0.0, 4.168199, 7.0]]}}, "second": {"name": "Bi2Te3", "formula": "Bi2Te3", "structure_type": "five planes, like Bi₂Te₃", "edges_against_the_facing_vacuum_eV": {"r2SCAN": {"valence": -5.629, "conduction": -4.309}, "HSE06": {"valence": -5.79, "conduction": -4.307}, "HSE06_with_spin_orbit_shift": {"valence": -5.586, "conduction": -5.146}}, "edges_in_this_cell's_zone": ["0.28 Å⁻¹ from Γ", "Γ"], "gap_eV": 0.439, "least_direct_gap_eV": 0.609, "vacuum_rise_from_far_to_facing_side_eV": -0.0, "before_relaxing": {"symbols": ["Te", "Bi", "Te", "Bi", "Te"], "cell": [[4.5, 0.0, 0.0], [-2.25, 3.897114, 0.0], [0.0, 0.0, 20.0]], "positions": [[0.0, 0.0, 7.0], [0.0, 2.598076, 8.5], [2.25, 1.299038, 10.0], [0.0, 0.0, 11.5], [0.0, 2.598076, 13.0]]}, "relaxed": {"symbols": ["Te", "Bi", "Te", "Bi", "Te"], "cell": [[4.37051, 0.0, 0.0], [-2.185255, 3.784972, 0.0], [0.0, 0.0, 21.554565]], "positions": [[0.0, 0.0, 7.0], [-0.0, 2.523315, 8.7212], [2.185255, 1.261657, 10.777283], [-0.0, 0.0, 12.833365], [0.0, 2.523315, 14.554565]]}}, "alignment": "type II, with electrons in Bi₂Te₃ and holes in phosphorene, 0.24 eV apart", "barriers_from_first_into_second_eV": {"electron": -1.311, "hole": 0.196}, "stack": {"principal_strains": [[0.0171, -0.0121], [0.0126, -0.0163]], "spacing_A": 3.476, "rigid_binding_meV_per_A2": 16.49, "rise_of_second_sheet_by_the_dipole_eV": -0.052, "before_relaxing": {"symbols": ["P", "P", "P", "P", "P", "P", "P", "P", "P", "P", "P", "P", "P", "P", "P", "P", "P", "P", "P", "P", "P", "P", "P", "P", "P", "P", "P", "P", "P", "P", "P", "P", "P", "P", "P", "P", "P", "P", "P", "P", "P", "P", "P", "P", "P", "P", "P", "P", "Te", "Bi", "Te", "Bi", "Te", "Te", "Bi", "Te", "Bi", "Te", "Te", "Bi", "Te", "Bi", "Te", "Te", "Bi", "Te", "Bi", "Te", "Te", "Bi", "Te", "Bi", "Te", "Te", "Bi", "Te", "Bi", "Te", "Te", "Bi", "Te", "Bi", "Te", "Te", "Bi", "Te", "Bi", "Te", "Te", "Bi", "Te", "Bi", "Te", "Te", "Bi", "Te", "Bi", "Te", "Te", "Bi", "Te", "Bi", "Te"], "cell": [[11.418178, 0.0, 0.0], [0.510284, 15.874182, 0.0], [0.0, 0.0, 27.137849]], "positions": [[10.276706, 12.989356, 9.082284], [10.470531, 10.821917, 9.082284], [11.143173, 10.343659, 7.0], [1.906897, 10.821918, 7.0], [4.567617, 12.989356, 9.082284], [4.761442, 10.821917, 9.082284], [5.434083, 10.343659, 7.0], [7.615986, 10.821918, 7.0], [8.288629, 10.343658, 9.082284], [8.482454, 8.17622, 9.082284], [9.155096, 7.697962, 7.0], [11.336999, 8.176221, 7.0], [2.57954, 10.343658, 9.082284], [2.773365, 8.17622, 9.082284], [3.446007, 7.697962, 7.0], [5.62791, 8.176221, 7.0], [6.300552, 7.697961, 9.082284], [6.494377, 5.530523, 9.082284], [7.167019, 5.052265, 7.0], [9.348922, 5.530524, 7.0], [10.021564, 5.052264, 9.082284], [10.215389, 2.884826, 9.082284], [10.888031, 2.406568, 7.0], [1.651756, 2.884827, 7.0], [0.591463, 7.697961, 9.082284], [0.785288, 5.530523, 9.082284], [1.45793, 5.052265, 7.0], [3.639833, 5.530524, 7.0], [4.312475, 5.052264, 9.082284], [4.5063, 2.884826, 9.082284], [5.178942, 2.406568, 7.0], [7.360845, 2.884827, 7.0], [8.033487, 2.406567, 9.082284], [8.227312, 0.239129, 9.082284], [9.410237, 15.635053, 7.0], [11.081857, 0.23913, 7.0], [2.324398, 2.406567, 9.082284], [2.518223, 0.239129, 9.082284], [3.701148, 15.635053, 7.0], [5.372768, 0.23913, 7.0], [6.555694, 15.635053, 9.082284], [6.749519, 13.467614, 9.082284], [7.42216, 12.989356, 7.0], [9.604063, 13.467615, 7.0], [0.846605, 15.635053, 9.082284], [1.040429, 13.467614, 9.082284], [1.713071, 12.989356, 7.0], [3.894974, 13.467615, 7.0], [9.031634, 13.157967, 20.137849], [8.262308, 10.752788, 18.416649], [6.594133, 12.676932, 16.360566], [9.031634, 13.157967, 14.304484], [8.262308, 10.752788, 12.583284], [9.930482, 8.828645, 20.137849], [9.161156, 6.423465, 18.416649], [7.492981, 8.347609, 16.360566], [9.930482, 8.828645, 14.304484], [9.161156, 6.423465, 12.583284], [10.82933, 4.499322, 20.137849], [10.060004, 2.094143, 18.416649], [8.391829, 4.018287, 16.360566], [10.82933, 4.499322, 14.304484], [10.060004, 2.094143, 12.583284], [4.925959, 14.601075, 20.137849], [4.156632, 12.195895, 18.416649], [2.488458, 14.120039, 16.360566], [4.925959, 14.601075, 14.304484], [4.156632, 12.195895, 12.583284], [5.824807, 10.271752, 20.137849], [5.05548, 7.866573, 18.416649], [3.387306, 9.790717, 16.360566], [5.824807, 10.271752, 14.304484], [5.05548, 7.866573, 12.583284], [6.723655, 5.94243, 20.137849], [5.954328, 3.53725, 18.416649], [4.286154, 5.461394, 16.360566], [6.723655, 5.94243, 14.304484], [5.954328, 3.53725, 12.583284], [7.622503, 1.613107, 20.137849], [7.36346, 15.08211, 18.416649], [5.185002, 1.132072, 16.360566], [7.622503, 1.613107, 14.304484], [7.36346, 15.08211, 12.583284], [1.719131, 11.71486, 20.137849], [0.949805, 9.30968, 18.416649], [10.699809, 11.233824, 16.360566], [1.719131, 11.71486, 14.304484], [0.949805, 9.30968, 12.583284], [2.617979, 7.385537, 20.137849], [1.848653, 4.980358, 18.416649], [11.598657, 6.904502, 16.360566], [2.617979, 7.385537, 14.304484], [1.848653, 4.980358, 12.583284], [3.516827, 3.056215, 20.137849], [2.747501, 0.651036, 18.416649], [1.079327, 2.575179, 16.360566], [3.516827, 3.056215, 14.304484], [2.747501, 0.651036, 12.583284], [0.31, 0.17, 20.137849], [11.469135, 13.639003, 18.416649], [9.800961, 15.563147, 16.360566], [0.31, 0.17, 14.304484], [11.469135, 13.639003, 12.583284]]}, "relaxed": {"symbols": ["P", "P", "P", "P", "P", "P", "P", "P", "P", "P", "P", "P", "P", "P", "P", "P", "P", "P", "P", "P", "P", "P", "P", "P", "P", "P", "P", "P", "P", "P", "P", "P", "P", "P", "P", "P", "P", "P", "P", "P", "P", "P", "P", "P", "P", "P", "P", "P", "Te", "Bi", "Te", "Bi", "Te", "Te", "Bi", "Te", "Bi", "Te", "Te", "Bi", "Te", "Bi", "Te", "Te", "Bi", "Te", "Bi", "Te", "Te", "Bi", "Te", "Bi", "Te", "Te", "Bi", "Te", "Bi", "Te", "Te", "Bi", "Te", "Bi", "Te", "Te", "Bi", "Te", "Bi", "Te", "Te", "Bi", "Te", "Bi", "Te", "Te", "Bi", "Te", "Bi", "Te", "Te", "Bi", "Te", "Bi", "Te"], "cell": [[11.418178, 0.0, 0.0], [0.510284, 15.874182, 0.0], [0.0, 0.0, 27.161003]], "positions": [[10.282691, 13.014293, 9.117143], [10.455215, 10.81042, 9.130208], [11.1573, 10.359952, 7.041358], [1.910088, 10.798554, 7.038668], [4.567276, 13.023102, 9.095069], [4.76849, 10.817353, 9.127721], [5.428064, 10.365717, 7.02053], [7.600527, 10.821767, 6.972254], [8.27711, 10.375354, 9.066788], [8.483223, 8.177859, 9.11211], [9.17087, 7.718974, 7.023019], [11.34262, 8.162473, 7.03073], [2.590161, 10.371378, 9.142699], [2.770847, 8.164619, 9.156543], [3.450287, 7.710673, 7.057457], [5.617333, 8.166619, 7.01496], [6.312253, 7.732242, 9.107384], [6.506132, 5.530222, 9.150385], [7.170105, 5.07379, 7.048332], [9.340659, 5.520059, 7.017276], [10.037571, 5.062249, 9.101121], [10.242265, 2.865903, 9.077849], [10.917047, 2.414855, 6.98396], [1.671448, 2.863359, 7.0265], [0.592929, 7.704562, 9.128813], [0.790045, 5.505473, 9.096667], [1.490846, 5.062361, 7.009687], [3.658048, 5.515848, 7.061422], [4.328257, 5.064829, 9.165609], [4.511406, 2.857318, 9.141422], [5.192336, 2.432456, 7.037655], [7.362366, 2.877466, 7.047352], [8.063266, 2.426804, 9.136549], [8.233683, 0.221731, 9.131729], [9.422958, 15.65723, 7.031009], [11.087181, 0.214018, 7.028328], [2.334762, 2.40987, 9.131796], [2.537, 0.205457, 9.079549], [3.720912, 15.652977, 6.975419], [5.383727, 0.233775, 7.012336], [6.559263, 15.658041, 9.11842], [6.744795, 13.451073, 9.124446], [7.426828, 13.023112, 7.02084], [9.601875, 13.457322, 7.019279], [0.869059, 15.652681, 9.1261], [1.05055, 13.447541, 9.107936], [1.723472, 12.998341, 7.006547], [3.896746, 13.449333, 6.987714], [8.97387, 13.158707, 20.158339], [8.231118, 10.750573, 18.438534], [6.583983, 12.670985, 16.379379], [9.052999, 13.151901, 14.339972], [8.309894, 10.750533, 12.607083], [9.870982, 8.828447, 20.157227], [9.130877, 6.422532, 18.433441], [7.489286, 8.343376, 16.374718], [9.945966, 8.820247, 14.312473], [9.203775, 6.421014, 12.574032], [10.771317, 4.50876, 20.155736], [10.029244, 2.099236, 18.436079], [8.385635, 4.016686, 16.367187], [10.843761, 4.500287, 14.298878], [10.100931, 2.06498, 12.597291], [4.862987, 14.605526, 20.158207], [4.123784, 12.194091, 18.441701], [2.484763, 14.114848, 16.381382], [4.946005, 14.596185, 14.326616], [4.20061, 12.17941, 12.606935], [5.767943, 10.276459, 20.159927], [5.027311, 7.866903, 18.438728], [3.378442, 9.784174, 16.375805], [5.835386, 10.258818, 14.326907], [5.084017, 7.858269, 12.586174], [6.664403, 5.94591, 20.155535], [5.92123, 3.540618, 18.433121], [4.282881, 5.469565, 16.378588], [6.739668, 5.940282, 14.305166], [6.004704, 3.530183, 12.583831], [7.562326, 1.622276, 20.154715], [7.328577, 15.084621, 18.440992], [5.18032, 1.122772, 16.385373], [7.640012, 1.610638, 14.319815], [7.418327, 15.059013, 12.607325], [1.659079, 11.7133, 20.158909], [0.916318, 9.305887, 18.438443], [10.695125, 11.227122, 16.383958], [1.734004, 11.701669, 14.323448], [0.993954, 9.307062, 12.58484], [2.561976, 7.391259, 20.156789], [1.818318, 4.984916, 18.43368], [11.585797, 6.894527, 16.375081], [2.631048, 7.38028, 14.309798], [1.907784, 4.962688, 12.583514], [3.457447, 3.063963, 20.152449], [2.713396, 0.653551, 18.433871], [1.074847, 2.581301, 16.377363], [3.543515, 3.065088, 14.322905], [2.799188, 0.65685, 12.608944], [0.248296, 0.179271, 20.156518], [11.43634, 13.638554, 18.441569], [9.796611, 15.565656, 16.384352], [0.33344, 0.171051, 14.339718], [11.513512, 13.636271, 12.615187]]}}, "notes_on_the_results": {"warnings": ["One barrier is too near zero for this method to settle the type of alignment."]}, "run_times": ["HSE06 bands of a free sheet in our DFT code, on 12×12 k-points (5 atoms): 51 s on 16 vCPUs (AMD EPYC).", "HSE06 bands of a free sheet with spin–orbit coupling in our DFT code, on 12×12 k-points (5 atoms): 3,155 s on 16 vCPUs (Intel Xeon).", "r²SCAN bands of a free sheet with spin–orbit coupling in our DFT code, on 24×24 k-points (5 atoms): 75 s on 16 vCPUs (Intel Xeon).", "relaxation in r²SCAN+rVV10, in our DFT code (103 atoms): 69 s on 16 vCPUs (AMD EPYC).", "single point in r²SCAN+rVV10, in our DFT code, 3 runs (48 to 103 atoms): 19 to 41 s each on 16 vCPUs (AMD EPYC)."]}